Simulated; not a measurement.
{"formula": "RbOs2O6", "space_group": "Fd-3m", "property": "formation and cohesive energy", "units": {"formation energy": "eV per atom", "cohesive energy": "eV per atom"}, "notes": ["The measured volume is a single paper's, mostly at room temperature, and other papers' can differ from it by 1 or 2%.", "These energies are for 0 K, without zero-point motion, and without spin–orbit coupling unless their method names it.", "The starting structure is a measured one from the Crystallography Open Database, with 18 atoms in the primitive cell.", "Each ground state has the lowest of a few collinear magnetic orders, which needn't be the real crystal's.", "A method without structure_from relaxed the crystal itself. Its time sums all of its runs on this crystal, with any search of magnetic orders. A method with structure_from starts from that ground state, whose runs its time leaves out, and so does one with relaxed_again_from, which then relaxes the crystal by its own method. Runs on elements and free atoms, which many crystals share, are mostly left out too. Machines differ, so like runs' times can differ severalfold. K-points are counted before symmetry."], "notes_on_several_methods": [{"methods": ["LAK", "r²SCAN", "r²SCAN+D3", "r²SCAN+D4", "r²SCAN+rVV10", "r²SCAN+rVV10, corrected for spin–orbit coupling", "r²SCAN, corrected for spin–orbit coupling"], "note": "The ground state's runs didn't search the filling of the open d or f shell, so a state of lower energy, perhaps with a gap, may have been missed."}], "calculated": {"the local density approximation": [{"method": "LDA", "program": "our DFT code", "notes": ["Its PAW files were made for PBE, and in tests two programs' LDA formation energies typically differed by 0.01 eV per atom, and by 0.02 in oxides."], "values": {"formation energy": -1.533}, "volume_above_measured_percent": -2.7, "magnetic_order": "none", "vCPU_hours": 0.5, "longest_run": "Our DFT code, LDA single point (36 atoms, 32 k-points, spin-polarised, light settings): 85 s on 4 vCPUs (Intel Xeon)"}], "GGAs": [{"method": "BLYP", "program": "our DFT code", "values": {"formation energy": -1.352}, "volume_above_measured_percent": 5.9, "magnetic_order": "none", "vCPU_hours": 0.54, "longest_run": "Our DFT code, BLYP single point (36 atoms, 32 k-points, spin-polarised, light settings): 1.8 min on 4 vCPUs (Intel Xeon)"}, {"method": "PBE", "program": "our DFT code", "values": {"formation energy": -1.227}, "volume_above_measured_percent": 2.8, "magnetic_order": "none", "vCPU_hours": 0.35, "longest_run": "Our DFT code, PBE single point (36 atoms, 32 k-points, spin-polarised, light settings): 53 s on 4 vCPUs (Intel Xeon)"}, {"method": "PBEsol", "program": "our DFT code", "values": {"formation energy": -1.285}, "volume_above_measured_percent": -0.2, "magnetic_order": "none", "vCPU_hours": 0.59, "longest_run": "Our DFT code, PBEsol single point (36 atoms, 32 k-points, spin-polarised, light settings): 94 s on 4 vCPUs (Intel Xeon)"}, {"method": "revPBE", "program": "our DFT code", "values": {"formation energy": -1.089}, "volume_above_measured_percent": 4.6, "magnetic_order": "none", "vCPU_hours": 0.58, "longest_run": "Our DFT code, revPBE single point (36 atoms, 32 k-points, spin-polarised, light settings): 1.9 min on 4 vCPUs (Intel Xeon)"}, {"method": "RPBE", "program": "our DFT code", "values": {"formation energy": -1.083}, "volume_above_measured_percent": 5.1, "magnetic_order": "none", "vCPU_hours": 0.56, "longest_run": "Our DFT code, RPBE single point (36 atoms, 32 k-points, spin-polarised, light settings): 1.9 min on 4 vCPUs (Intel Xeon)"}], "GGAs with dispersion forces": [{"method": "BEEF-vdW", "program": "VASP 6.6.1", "values": {"formation energy": -1.199}, "volume_above_measured_percent": 3.9, "magnetic_order": "none"}, {"method": "optB86b-vdW", "program": "VASP 6.6.1", "values": {"formation energy": -1.354}, "volume_above_measured_percent": 1.1, "magnetic_order": "none"}, {"method": "optB88-vdW", "program": "VASP 6.6.1", "values": {"formation energy": -1.436}, "volume_above_measured_percent": 2.0, "magnetic_order": "none"}, {"method": "PBE+D3", "program": "our DFT code", "values": {"formation energy": -1.235}, "volume_above_measured_percent": 1.5, "magnetic_order": "none", "vCPU_hours": 0.42, "longest_run": "Our DFT code, PBE+D3 single point (36 atoms, 32 k-points, spin-polarised, light settings): 57 s on 4 vCPUs (Intel Xeon)"}, {"method": "rev-vdW-DF2", "program": "VASP 6.6.1", "values": {"formation energy": -1.338}, "volume_above_measured_percent": 1.3, "magnetic_order": "none"}, {"method": "revPBE+D3", "program": "our DFT code", "values": {"formation energy": -1.113}, "volume_above_measured_percent": 2.0, "magnetic_order": "none", "vCPU_hours": 0.54, "longest_run": "Our DFT code, revPBE+D3 single point (36 atoms, 32 k-points, spin-polarised, light settings): 1.8 min on 4 vCPUs (Intel Xeon)"}, {"method": "rVV10", "program": "VASP 6.6.1", "values": {"formation energy": -1.392}, "volume_above_measured_percent": 4.0, "magnetic_order": "none"}, {"method": "vdW-DF-cx", "program": "VASP 6.6.1", "values": {"formation energy": -1.292}, "volume_above_measured_percent": 0.6, "magnetic_order": "none"}, {"method": "vdW-DF2", "program": "VASP 6.6.1", "values": {"formation energy": -1.522}, "volume_above_measured_percent": 7.6, "magnetic_order": "none"}, {"method": "vdW-DF3-opt2", "program": "VASP 6.6.1", "values": {"formation energy": -1.372}, "volume_above_measured_percent": 0.9, "magnetic_order": "none"}], "meta-GGAs": [{"method": "LAK", "program": "VASP 6.6.1", "values": {"formation energy": -1.446}, "volume_above_measured_percent": 2.1, "magnetic_order": "antiferromagnetic, undecided"}, {"method": "MS2", "program": "VASP 6.6.1", "values": {"formation energy": -1.169}, "volume_above_measured_percent": 0.0, "magnetic_order": "none"}, {"method": "revTPSS", "program": "VASP 6.6.1", "notes": ["In our tests this functional took one or more elements, which it isn't run on, to energies that seem too low by over 0.1 eV per atom. A compound could do the same."], "values": {"formation energy": -1.12}, "volume_above_measured_percent": 1.9, "magnetic_order": "none"}, {"method": "r²SCAN", "program": "our DFT code", "values": {"formation energy": -1.338, "cohesive energy": 5.12}, "volume_above_measured_percent": 0.0, "magnetic_order": "antiferromagnetic", "vCPU_hours": 2.9, "longest_run": "Our DFT code, r²SCAN single point with band energies (36 atoms, 245 k-points, bands at 17 k-points, spin-polarised): 1.9 min on 16 vCPUs (Intel Xeon)"}, {"method": "r²SCAN", "program": "VASP 6.6.1", "values": {"formation energy": -1.347, "cohesive energy": 5.09}, "volume_above_measured_percent": 0.2, "magnetic_order": "antiferromagnetic"}, {"method": "r²SCAN+D3", "program": "our DFT code", "values": {"formation energy": -1.342}, "volume_above_measured_percent": -0.7, "magnetic_order": "antiferromagnetic", "vCPU_hours": 4.9, "longest_run": "Our DFT code, r²SCAN+D3 relaxation (36 atoms, 72 k-points, spin-polarised, 7 steps): 4.5 min on 16 vCPUs (Intel Xeon)"}, {"method": "r²SCAN+D4", "program": "our DFT code", "values": {"formation energy": -1.35}, "volume_above_measured_percent": -0.5, "magnetic_order": "antiferromagnetic", "vCPU_hours": 3.2, "longest_run": "Our DFT code, r²SCAN+D4 single point with band energies (36 atoms, 245 k-points, bands at 66 k-points, spin-polarised): 2.4 min on 16 vCPUs (Intel Xeon)"}, {"method": "r²SCAN+rVV10", "program": "our DFT code", "values": {"formation energy": -1.36, "cohesive energy": 5.26}, "volume_above_measured_percent": -1.0, "magnetic_order": "antiferromagnetic", "vCPU_hours": 5.2, "longest_run": "Our DFT code, r²SCAN+rVV10 single point (36 atoms, 32 k-points, spin-polarised, light settings): 4.3 min on 16 vCPUs (AMD EPYC)"}, {"method": "r²SCAN+rVV10, corrected for spin–orbit coupling", "program": "our DFT code", "structure_from": "r²SCAN+rVV10", "spin_orbit_shift_from": {"formation energy": "r²SCAN+rVV10+SOC in our DFT code"}, "values": {"formation energy": -1.369}, "vCPU_hours": 4.8, "longest_run": "Our DFT code, r²SCAN+rVV10+SOC single point with band energies (36 atoms, 32 k-points, bands at 12 k-points): 10 min on 16 vCPUs (Intel Xeon)"}, {"method": "r²SCAN, corrected for spin–orbit coupling", "program": "our DFT code", "structure_from": "r²SCAN", "spin_orbit_shift_from": {"formation energy": "r²SCAN+SOC in our DFT code"}, "values": {"formation energy": -1.347}, "vCPU_hours": 7.1, "longest_run": "Our DFT code, r²SCAN+SOC single point with density of states (36 atoms, 32 k-points, 256-point k-mesh for the density of states): 20 min on 16 vCPUs (Intel Xeon)"}], "hybrid functionals": [{"method": "B3LYP", "program": "our DFT code", "values": {"formation energy": -1.264}, "volume_above_measured_percent": 2.2, "magnetic_order": "antiferromagnetic, undecided", "vCPU_hours": 57, "longest_run": "Our DFT code, B3LYP relaxation (36 atoms, 16 k-points, spin-polarised, 6 steps): 30 min on 32 vCPUs (Intel Xeon)"}, {"method": "HSE06", "program": "our DFT code", "values": {"formation energy": -1.099}, "volume_above_measured_percent": -0.4, "magnetic_order": "ferrimagnetic, undecided", "vCPU_hours": 68, "longest_run": "Our DFT code, HSE06 relaxation (36 atoms, 16 k-points, spin-polarised, 8 steps): 25 min on 32 vCPUs (AMD EPYC)", "notes_on_the_results": {"notes": ["Its ground state is ferrimagnetic by opposed spins, unequal in size or number, on sites that are all alike in the starting structure."]}}, {"method": "HSE06+D3", "program": "our DFT code", "values": {"formation energy": -1.08}, "volume_above_measured_percent": -1.8, "magnetic_order": "ferrimagnetic, undecided", "vCPU_hours": 101, "longest_run": "Our DFT code, HSE06+D3 single point (36 atoms, 16 k-points, spin-polarised): 70 min on 32 vCPUs (Intel Xeon)", "notes_on_the_results": {"notes": ["Its relaxed structure has space group P4_122."]}}, {"method": "HSEsol", "program": "our DFT code", "values": {"formation energy": -1.157}, "volume_above_measured_percent": -2.2, "magnetic_order": "ferrimagnetic", "vCPU_hours": 147, "longest_run": "Our DFT code, HSEsol relaxation (36 atoms, 16 k-points, spin-polarised, 12 steps): 44 min on 32 vCPUs (AMD EPYC)", "notes_on_the_results": {"notes": ["Its relaxed structure has space group P4_122."]}}, {"method": "PBE0", "program": "our DFT code", "values": {"formation energy": -1.104}, "volume_above_measured_percent": -0.5, "magnetic_order": "ferrimagnetic, undecided", "vCPU_hours": 76, "longest_run": "Our DFT code, PBE0 single point (36 atoms, 16 k-points, spin-polarised): 43 min on 32 vCPUs (AMD EPYC)", "notes_on_the_results": {"notes": ["Its ground state is ferrimagnetic by opposed spins, unequal in size or number, on sites that are all alike in the starting structure."]}}, {"method": "r²SCAN0", "program": "our DFT code", "values": {"formation energy": -1.206}, "volume_above_measured_percent": -1.7, "magnetic_order": "antiferromagnetic, undecided", "vCPU_hours": 45, "longest_run": "Our DFT code, r²SCAN0 relaxation (36 atoms, 16 k-points, spin-polarised, 5 steps): 18 min on 32 vCPUs (AMD EPYC)"}, {"method": "r²SCANh", "program": "our DFT code", "values": {"formation energy": -1.27}, "volume_above_measured_percent": -0.8, "magnetic_order": "antiferromagnetic, undecided", "vCPU_hours": 36, "longest_run": "Our DFT code, r²SCANh relaxation (36 atoms, 16 k-points, spin-polarised, 5 steps): 14 min on 32 vCPUs (AMD EPYC)"}, {"method": "HSE06, corrected for spin–orbit coupling", "program": "our DFT code", "structure_from": "HSE06", "spin_orbit_shift_from": {"formation energy": "r²SCAN+SOC in our DFT code"}, "values": {"formation energy": -1.109}, "vCPU_hours": 5.6, "longest_run": "Our DFT code, r²SCAN+SOC single point with density of states (36 atoms, 32 k-points, 256-point k-mesh for the density of states): 16 min on 16 vCPUs (AMD EPYC)", "notes_on_the_results": {"notes": ["Its ground state is ferrimagnetic by opposed spins, unequal in size or number, on sites that are all alike in the starting structure."]}}]}, "without_a_value": [{"methods": ["AM05 in VASP"], "why": "It ran, and gave no value of this that we count. Its report says: Elemental O couldn't be calculated in AM05, so there is no formation energy."}, {"methods": ["SCAN in VASP"], "why": "Our set-up doesn't run it."}, {"methods": ["OFR2 in VASP"], "why": "Our set-up doesn't run it."}]}